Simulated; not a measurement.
{"formula": "MnNp2N3", "space_group": "Immm", "property": "plasma frequency and Fermi velocity", "method": {"name": "r²SCAN", "program": "The DFT code and BoltzTraP2 26.3.1", "known_error": "In our tests on 28 metals, its plasma frequencies missed the measured ones by 13% in the median and were mostly too high, most of all in the magnets Fe and FeSn, at 1.7 and 2.6 times the measured."}, "notes": ["BoltzTraP2 interpolated the bands from 1129 irreducible k-points. The sums over the Fermi surface are at 300 K, without spin–orbit coupling. The plasma frequency is Drude's, unscreened. All electrons are taken to have one mean free path λ, which isn't calculated. Correlations that make electrons heavier are left out.", "In reality an actinide's 5f bands are much changed by spin–orbit coupling and by correlation, which are left out, so these figures are only a rough guide wherever those bands reach the Fermi level.", "These are the figures of the magnetic order that is given, and can change much with that order.", "The remaining notes are on the crystal's structure and ground state.", "A partly filled 5f shell has several states in r²SCAN, and a calculation can end in one that is up to 0.1 eV per atom above the lowest, with another gap and another ranking of the magnetic orders. In our tests, r²SCAN's volumes for metals with moments on uranium, plutonium or americium ran from 6% too small to 15% too large.", "The ground state's moments on neptunium are the spins alone, without the orbital moments that spin–orbit coupling brings. The real moments on neptunium, and their order, may be quite different, and in many such metals they vanish.", "DFT can miss strong correlation in the 5f bands of neptunium, so the real states at the Fermi level may be quite different.", "r²SCAN can give a metal moments that are too large, or that the real one lacks, and can choose the wrong order."], "caution": "Some of these results are doubtful; see the notes after them.", "values": {"plasma_frequency_eV": 1.46, "rms_fermi_velocity_1e5_m_per_s": 1.97, "resistivity_times_mean_free_path_1e-16_ohm_m2": 54.0, "lowest_plasma_frequency_eV": 1.26, "highest_plasma_frequency_eV": 1.66, "resistivity_times_mean_free_path_along_best_axis_1e-16_ohm_m2": 50.9, "resistivity_times_mean_free_path_along_worst_axis_1e-16_ohm_m2": 60.0, "spin_polarisation_of_current_percent": 5}, "structure": {"cell": {"a": 3.373, "b": 3.786, "c": 12.294}, "sites": [["Mn", "2a", 0, 0, 0], ["Np", "4i", 0, 0, 0.3535], ["N", "2d", 0.5, 0, 0.5], ["N", "4i", 0, 0, 0.1655]], "relaxed_in": "r²SCAN", "starting_structure": "a calculated one, made by putting other elements into a structure from the Materials Project or the Crystallography Open Database and relaxing it with the learned potential PET-OMat"}, "ground_state": {"method": "r²SCAN", "program": "dft", "energy_above_hull_meV_per_atom": 0, "magnetic_order": "ferrimagnetic"}, "notes_on_the_results": {"notes": ["The plasma frequency is 1.66 eV along a, 1.42 along b and 1.26 along c, with a root mean square of 1.46.", "The resistivity times λ is 50.9 × 10⁻¹⁶ Ω m² along c, 52.0 along a and 60.0 along b, with a harmonic mean of 54.0.", "The mean plasma frequency is 1.06 eV for the majority spin and 1.01 eV for the minority spin, which add in squares. In these sums the two spins have 0.24 and 0.04 states per eV and atom, with root-mean-square velocities of 1.54 and 3.70 × 10⁵ m/s. With one relaxation time, the current's spin polarisation is 5%, in favour of the majority spin.", "In this method it has few carriers, whose number rests on a slight overlap of the bands, so these figures are only rough.", "The remaining notes are on the crystal's structure and ground state.", "Spin–orbit coupling takes the ground state's density of states at the Fermi level from 0.30 to 0.39 per eV per atom."]}, "run_times": {"this_property": ["r²SCAN single point with band energies, 6 runs (6 atoms, 1,125 k-points, spin-polarised): from 31 s (bands at 564 k-points) to 44 s (bands at 320 k-points) on 16 vCPUs (Intel Xeon), summing to 3.7 min.", "BoltzTraP2, band interpolation and Boltzmann transport, 3 runs (6 atoms): from 5 s (8 bands, 166 irreducible k-points) to 10 s (9 bands, 1,129 irreducible k-points) on 4 vCPUs (Intel Xeon), summing to 21 s.", "Together these used 60 vCPU-minutes."]}}